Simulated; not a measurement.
{"material": "amorphous Ca₄₀Zr₄₀Cu₂₀", "nominal_atomic_percent": {"Ca": 40.0, "Cu": 20.0, "Zr": 40.0}, "how_its_cells_were_made": "The learned potential PET-MAD-S 1.6 cooled 6 melts of about 100 atoms (starting temperature 1900 to 2200 K) at 21 to 24 K/ps, with its pressure corrected to DFT's, to 45% of their starting temperature, and then to 300 K in a few ps. VASP, in r²SCAN at one k-point, without spin, then relaxed each glass's atoms and volume at 0 K. So fast a quench leaves more disorder than a real glass has, and the composition may really crystallise or unmix.", "caution": "Some of these results are doubtful; see the notes after them.", "cell": "Number 6 of 6. One cell's values scatter about the glass's.", "atoms_in_the_cell": {"Ca": 40, "Cu": 20, "Zr": 40}, "structure": {"method": "A learned potential's quench, relaxed in r²SCAN by VASP.", "cubic_cell_side_angstrom": 14.095, "positions_angstrom": {"Ca": [[5.13, 6.78, 3.72], [4.03, 13.26, 2.61], [13.87, 8.57, 9.78], [7.88, 3.87, 4.81], [11.43, 5.9, 11.11], [7.43, 0.17, 4.28], [4.17, 4.21, 11.06], [7.97, 12.85, 8.64], [4.97, 12.38, 6.4], [2.96, 10.41, 9.3], [2.95, 9.58, 2.32], [9.51, 11.06, 6.21], [3.15, 8.66, 5.99], [5.97, 5.8, 7.8], [0.12, 4.54, 8.87], [2.42, 1.79, 9.12], [5.59, 8.3, 11.07], [7.67, 5.3, 12.19], [7.15, 1.71, 11.26], [8.22, 6.17, 1.84], [8.61, 7.43, 5.46], [4.29, 5.88, 0.18], [2.67, 4.93, 5.82], [9.23, 4.26, 8.55], [6.09, 2.0, 7.76], [3.38, 11.68, 13.23], [9.65, 8.11, 13.45], [9.35, 8.66, 9.34], [7.28, 13.08, 0.49], [3.23, 1.12, 5.62], [7.6, 2.63, 1.03], [4.54, 3.16, 2.92], [4.02, 1.49, 13.59], [8.77, 11.54, 11.82], [6.2, 9.25, 0.31], [6.26, 9.38, 7.55], [11.8, 6.91, 7.2], [2.77, 6.86, 9.19], [4.73, 13.31, 10.3], [7.31, 10.37, 3.44]], "Cu": [[11.41, 8.96, 11.35], [9.78, 1.82, 3.95], [2.42, 5.36, 2.89], [9.55, 3.36, 11.31], [1.5, 0.79, 1.26], [8.99, 10.55, 0.71], [11.0, 6.1, 0.98], [10.17, 12.69, 0.01], [9.81, 8.66, 2.38], [1.91, 12.98, 10.48], [2.6, 13.17, 8.05], [12.4, 13.23, 3.21], [13.6, 5.33, 5.72], [11.9, 10.17, 7.65], [0.59, 10.0, 0.35], [1.77, 2.45, 3.34], [10.3, 4.25, 13.49], [10.15, 13.2, 4.43], [0.77, 6.99, 7.01], [1.65, 12.15, 1.47]], "Zr": [[13.08, 4.88, 13.91], [13.36, 7.99, 13.04], [1.2, 5.95, 12.18], [13.22, 1.9, 2.88], [0.2, 2.79, 5.57], [9.98, 1.46, 13.18], [11.27, 6.37, 3.74], [11.97, 13.45, 12.18], [1.73, 11.73, 5.54], [11.99, 2.37, 7.94], [10.22, 0.95, 9.96], [1.13, 6.87, 1.12], [10.53, 0.37, 1.84], [0.86, 3.07, 12.06], [0.83, 13.74, 3.68], [0.97, 0.15, 12.69], [13.66, 4.75, 2.89], [9.43, 1.28, 6.9], [2.28, 8.53, 12.81], [10.85, 11.21, 2.52], [11.5, 13.38, 7.98], [1.6, 3.59, 0.87], [0.05, 9.48, 6.43], [12.09, 2.63, 11.43], [12.5, 8.28, 1.7], [0.2, 11.93, 8.54], [13.98, 10.58, 3.14], [10.75, 3.54, 2.0], [0.24, 11.31, 11.99], [11.79, 10.57, 13.5], [11.81, 11.22, 10.11], [11.37, 3.83, 5.2], [13.59, 0.52, 9.91], [0.32, 7.45, 4.16], [13.03, 1.89, 0.05], [13.38, 12.88, 0.74], [12.73, 11.93, 5.5], [0.23, 0.11, 6.86], [11.91, 0.89, 5.27], [11.73, 9.07, 4.51]]}}, "density": {"method": "The volume that VASP's r²SCAN gave after the learned potential's quench.", "known_error": "Against 31 measured amorphous metals it was 3% high on average, and its root-mean-square error in a change was 9%.", "g_per_cm3": 3.87}, "resistivity": {"method": "Calculated by the Kubo–Greenwood formula, in r²SCAN without spin, by our plane-wave PAW DFT code, at 500 eV on a shifted 3×3×3 mesh. The formula's delta function is broadened to a half-width of 0.1 eV at 1/e of its height. The conductivity is averaged over the axes. The structure is VASP's relaxed one, with no thermal motion, so the temperature enters only by the Fermi function. Spin–orbit coupling, localisation beyond the cell, and a real sample's impurities, voids and surfaces are left out.", "known_error": "It narrowly missed our bar on 93 measured amorphous metals with under 40% of Mn, Fe and Co. It was about 10% low on average, and the root-mean-square error of the logarithm was 26% (32% among films), against 53% for one constant. By a split made afterwards, the 71 that are based on transition metals give 21% against 28%, with 83% of clearly different pairs in the right order, where our bar is 85%. All ten that measure over 300 µΩ cm came out at 0.4 to 0.7 of that. Only one of the 93 held nitrogen, and none was a boride or phosphide of an early transition metal.", "at_300_k_microohm_cm": 163.0, "at_other_broadenings_microohm_cm": {"0.05 eV": 163.0, "0.2 eV": 166.0, "0.4 eV": 176.0}, "notes_on_the_results": {"cautions": ["Among the checked alloys that were calculated at 100 to 200 µΩ cm, one constant did as well as this method (22%), so a small difference from another such alloy may not be real."]}}, "density_of_states": {"method": "Our sums over the same levels, in r²SCAN without spin, by our plane-wave PAW DFT code, each broadened by exp(−x²/s²) with s = 0.15 eV, and counting both spins.", "known_error": "It wasn't checked against measurements. A measured Sommerfeld coefficient is larger than the bare one, by the electrons' coupling to vibrations and spins.", "at_the_fermi_level_per_ev_and_atom": 0.99}, "notes_on_the_results": {"caution": ["Some or all of this alloy's cells have partly unmixed, into domains about as wide as a cell. So the values can depend on the cell's size, and needn't be a uniform glass's."]}, "run_times": ["r²SCAN ground state and Kubo–Greenwood sums in our DFT code (100 atoms): 722 s on 16 vCPUs (AMD EPYC)."]}